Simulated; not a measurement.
{"formula": "MnFeOTe", "space_group": "P2_1/m", "property": "orbital make-up of the electronic states", "method": {"name": "r²SCAN, with Löwdin's projections of the states", "program": "our DFT code", "known_error": "In our tests on 61 crystals, our DFT code and VASP agreed within 0.05 eV on a centre and 1 point on a share nine times in ten, but another choice of orbitals often changes a share by 10 to 60% of itself, and typically moves a centre by 0.1 eV, or by 0.3 for an early metal's d and 0.7 for a metal's p."}, "notes": ["Our DFT code projects the states on free atoms' orbitals, made orthogonal by Löwdin's method, and our own script averages over energy, so counts and shares are approximate.", "A shell's centre is the mean energy of the middle 80% of its filled states, over all its element's atoms, and its marks are the means around their 10% and 90% points. Its count includes its share of the bonds, so a formally empty shell has one too.", "What a shell has below the lowest energy that is counted, as in the 2s bands of N, O and F, is left out, so its count can be short.", "Energies are from the Fermi level, and states are counted down to −12 eV, or −17 for Te 5s. A shell may have gaps between its marks, so its centre is a mean and needn't be a level. Weight in a distant band can pull a mark far out, and the centre too.", "Densities of states are of both spins, and are converged to about 5%, except beside narrow peaks and in dips. Those at the Fermi level are averaged over about 0.1 eV, so beside a steep edge they take in its tail.", "The rest of the states lies in shells that aren't named, such as most elements' outer s, or in no orbital, as between the atoms. Most metals' empty p shells aren't projected on, so their neighbours' counts and shares take in part of that weight.", "These states are calculated without spin–orbit coupling, which would split Te 5p.", "The remaining notes are on the crystal's structure and ground state.", "r²SCAN can give a metal moments that are too large, or that the real one lacks, and can choose the wrong order.", "r²SCAN puts the magnetic metals Cr, Fe and Co too low in energy beside many of their compounds, so this crystal's energy above the hull may be too high."], "caution": "The crystal's structure or ground state is in some doubt; see the notes after the results.", "values": {"filled_shells": {"Mn 3d": {"electrons_per_atom": 5.2, "centre_eV": -3.68, "lower_mark_eV": -6.3, "upper_mark_eV": -1.9}, "Fe 3d": {"electrons_per_atom": 6.5, "centre_eV": -3.36, "lower_mark_eV": -5.7, "upper_mark_eV": -1.1}, "O 2p": {"electrons_per_atom": 5.2, "centre_eV": -5.65, "lower_mark_eV": -7.3, "upper_mark_eV": -2.5}, "Te 5s": {"electrons_per_atom": 1.8, "centre_eV": -11.7, "lower_mark_eV": -12.2, "upper_mark_eV": -8.8}, "Te 5p": {"electrons_per_atom": 4.7, "centre_eV": -3.09, "lower_mark_eV": -5.4, "upper_mark_eV": -1.0}}, "states_at_the_fermi_level_per_eV_per_atom": 0.28, "mean_states_per_eV_per_atom_in_ranges_from_the_fermi_level": {"−1.5 to 0 eV": 0.46, "−0.3 to 0 eV": 0.14, "0 to 0.3 eV": 0.29, "0 to 1.5 eV": 0.49}, "shares_at_the_fermi_level_percent": {"Fe 3d": 58, "Te 5p": 18, "Mn 3d": 8, "O 2p": 5, "the rest": 11}, "states_at_the_fermi_level_per_eV_per_atom_of_its_element": {"Mn 3d": 0.083, "Fe 3d": 0.64, "O 2p": 0.056, "Te 5s": 0.002, "Te 5p": 0.2}}, "structure": {"cell": {"a": 6.141, "b": 3.906, "c": 7.015, "beta": 115.27}, "sites": [["Mn", "2e", 0.0414, 0.25, 0.1783], ["Fe", "2e", 0.5801, 0.25, 0.6313], ["O", "2e", 0.9008, 0.25, 0.8481], ["Te", "2e", 0.6506, 0.25, 0.2846]], "relaxed_in": "r²SCAN", "starting_structure": "a calculated one from the Open Quantum Materials Database"}, "ground_state": {"method": "r²SCAN", "program": "our DFT code", "energy_above_hull_meV_per_atom": 89, "magnetic_order": "ferrimagnetic"}, "notes_on_the_results": {"notes": ["Within 1.5 eV of the Fermi level the density of states, per eV and atom and averaged over about 0.1 eV, is highest (1.40) at the upper end of that range. Within 1.5 eV of the Fermi level it is lowest (0.086) at −0.25 eV.", "The remaining notes are on the crystal's structure and ground state.", "The crystal's relaxation moved far from the starting structure.", "The crystal's relaxation began in space group P4/nmm with 8 atoms in the primitive cell, and didn't keep that symmetry.", "Against the structure on which the magnetic orders were first compared, the lowest one's relaxation strains the crystal by up to 28.4% and shifts atoms by up to 1.72 Å."]}, "run_times": {"this_property": ["Our DFT code, r²SCAN single point with density of states (8 atoms, 378 k-points, 2,244-point k-mesh for the density of states, spin-polarised): 74 s on 16 vCPUs (AMD EPYC)."]}}